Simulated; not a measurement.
{"formula": "SnP", "space_group": "I4mm", "property": "surface energy and work function", "of": {"face": "(1 1 0)", "termination": "SnP, with SnP at 2.71 Å beneath it as cut"}, "method": {"name": "r²SCAN on a slab", "program": "dft", "known_error": "In our r²SCAN tests, work functions were 0.2 eV too low on average and up to 0.7 (37 faces of 16 crystals), and five elements' mean surface energies within 21% of measurement; compounds' are untested."}, "notes": ["The surface stress is rough: in our test on one face of a metal, it went from 0.8 to 1.9 N/m with the mesh and the thickness.", "The cut breaks 12.1 Sn–P (2.75 Å) bonds per nm², for the two new faces together.", "The slab is bare and stoichiometric. A learned potential (PET-OMat) chose its cut and starting positions, from which r²SCAN relaxed it. A reconstruction may have been missed, and no other thickness was tried.", "The values leave out spin–orbit coupling.", "The remaining notes are on the crystal's structure and ground state.", "The measured crystal that matches it was made under high pressure, and may be only metastable at normal pressure.", "A real form can lie above another if it is made at high pressure or temperature. DFT can also misrank two forms, as r²SCAN puts rutile above anatase, and hcp Co above bcc."], "caution": "The crystal's structure or ground state is in some doubt; see the notes after the results.", "structure": {"cell": {"a": 3.835, "c": 6.093}, "sites": [["Sn", "2a", 0, 0, 0], ["P", "2a", 0, 0, 0.4282]], "relaxed_in": "r²SCAN", "starting_structure": "a measured one from the Crystallography Open Database", "slab": {"atoms": 12, "thickness_A": 16.3, "surface_cell": {"a": 4.08, "b": 4.08, "gamma": 96.7}}}, "values": {"surface_energy_J_per_m2": 0.5, "work_function_eV": 4.29, "tensile_surface_stress_averaged_over_directions_N_per_m": 0.4, "outer_atoms_move_out_from_slab_middle_A": {"Sn": -0.11, "P": -0.02}}, "ground_state": {"method": "r²SCAN", "program": "dft", "energy_above_hull_meV_per_atom": 41, "magnetic_order": "none"}, "notes_on_the_results": {"notes": ["The remaining notes are on the crystal's structure and ground state.", "The crystal lies 41 meV per atom above another structure of this formula, one from our own calculations in space group P-3."]}, "run_times": {"this_property": ["The learned potential PET-OMat, first guess at the structure, which DFT may not use (2 atoms): 10 s on 4 vCPUs (AMD EPYC).", "The learned potential PET-OMat, screening and relaxations of candidate slabs, 3 runs (at most 112 atoms): from 16 s (1 face) to 84 s (12 faces) on 16 vCPUs, summing to 2.1 min.", "r²SCAN relaxation in a fixed cell, 3 runs (cell with vacuum, 4 steps): from 11 s (10 atoms, 100 k-points) to 15 s (12 atoms, 81 k-points) on 16 vCPUs (AMD EPYC), summing to 41 s.", "r²SCAN single point, 2 runs (cell with vacuum): 16 s (10 atoms, 225 k-points) and 20 s (12 atoms, 196 k-points) on 16 vCPUs (AMD EPYC).", "r²SCAN single point, 4 runs: from 29 s (10 atoms, 225 k-points, cell with vacuum) to 63 s (2 atoms, 4,500 k-points) on 4 vCPUs (AMD EPYC), summing to 2.9 min.", "Together these used 66 vCPU-minutes.", "These runs were for 3 cuts of its faces together."]}}